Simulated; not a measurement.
{"formula": "Cs2ZrI6", "space_group": "Fm-3m", "property": "electric field gradients and quadrupole couplings", "method": {"name": "r²SCAN+rVV10", "program": "dft", "known_error": "In our tests on 74 crystals, 83 quadrupole couplings of various elements lay typically 10% from the measured ones, and within 25% four times in five, though small ones can be far off."}, "notes": ["The gradients are for atoms at rest. Vzz is the tensor's principal value of largest size. A coupling is the size of eQVzz/h, for the isotope's tabulated quadrupole moment Q (Stone, IAEA, INDC(NDS)-0833, 2021).", "Spin–orbit coupling is left out, which can move the gradients at and beside I. In our tests it moved some heavy elements' by next to nothing, and Bi's in Bi₂Se₃ by over half.", "The remaining notes are on the crystal's structure and ground state.", "The gap of a halide in r²SCAN+rVV10 is typically 25 to 35% too narrow, by our tests.", "With spin–orbit coupling a gap in r²SCAN+rVV10 is usually too narrow, so it needn't be nearer the real one than the gap without."], "structure": {"cell": {"a": 11.603}, "sites": [["Cs", "8c", 0.25, 0.25, 0.25], ["Zr", "4a", 0, 0, 0], ["I", "24e", 0.2469, 0, 0]], "relaxed_in": "r²SCAN+rVV10", "starting_structure": "a calculated one from the Materials Project"}, "values": {"sites": {"Cs": {"Vzz_1e21_V_per_m2": 0.0}, "Zr": {"Vzz_1e21_V_per_m2": 0.0}, "I": {"Vzz_1e21_V_per_m2": 19.1, "asymmetry": 0.0, "Vzz_axis": "along ⟨100⟩ (towards a neighbouring Zr)", "isotope": "127I", "quadrupole_coupling_size_MHz": 319, "highest_NQR_line_MHz": 95.6}}}, "ground_state": {"method": "r²SCAN+rVV10", "program": "dft", "energy_above_hull_meV_per_atom": 0, "magnetic_order": "none"}, "notes_on_the_results": {"notes": ["Among the atoms of I, Vzz lies along 3 different directions.", "By Löwdin's projections, I's p orbital along the axis of Vzz holds 1.68 electrons, and the two across it 1.80 each on average. These counts move charge from anions to cations, so they compare only between sites with like neighbours, and to about 0.03 electron. In our tests an imbalance of under 0.2 electron followed the gradient poorly."]}, "run_times": {"this_property": ["r²SCAN+rVV10 single point with electric field gradients (9 atoms, 5×5×5 k-mesh): 19 s on 4 vCPUs (Intel Xeon).", "r²SCAN+rVV10 single point (9 atoms, 5×5×5 k-mesh): 27 s on 4 vCPUs (Intel Xeon).", "Together these used 3.1 vCPU-minutes."]}}